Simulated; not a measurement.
{"formula": "La2YRh4Ge3", "space_group": "P-4m2", "property": "relaxed structure and formation energy", "method": {"name": "r²SCAN", "program": "dft", "known_error": "On alloys and other crystals with few anions or none in our tests, it missed measured formation enthalpies by 0.05 eV per atom and volumes by 1.5% on average. Its competing phases and elements may have used any of our builds. Put on one zero, their energies agreed within 0.13 meV per atom in nine of ten, but about one magnetic run in fifty ended in another state."}, "notes": ["A learned potential took the relaxation's first steps, and DFT finished it. No distortion of lower symmetry was looked for, except any that an order of spins or orbitals brings, so the crystal may be unstable against one.", "The hull is built from a list of measured and predicted phases of these elements, in the same method. Most of those were relaxed by a learned potential and then loosely by DFT, which in a few left the potential's cell as it was.", "In our tests the cohesive energies of 22 transition metals missed by 0.4 eV per atom on average, and a compound carries its elements' errors in proportion.", "The states at the Fermi level are averaged over about 0.1 eV.", "A label such as Rh1 counts that element's sites, in the structure's order.", "The formation energy is relative to double hcp La, hcp Y (ferromagnetic in r²SCAN, unlike the real metal; the moments lower that metal by about 40 meV per Y atom), fcc Rh and diamond Ge.", "Our list of phases has no other structure of this formula, so none was compared."], "values": {"formation_energy_eV_per_atom": -0.951, "energy_above_hull_meV_per_atom": 35, "cohesive_energy_eV_per_atom": 5.49, "band_gap_eV": 0.0, "states_at_fermi_level_per_eV_per_atom": 0.49, "unenhanced_sommerfeld_coefficient_mJ_per_K2_per_mol_of_atoms": 1.17, "density_g_per_cm3": 8.35, "volume_Å3_per_atom": 19.81, "magnetic_order": "none", "dimensions_of_bonding": 3, "is_polar": false, "nearest_neighbours_Å": {"Rh–Ge": 2.48, "Y–Rh": 2.75, "La–Rh": 3.22}, "neighbours": {"La": "8 Rh (4 at 3.22 and 4 at 3.34 Å), 6 Ge (4 at 3.24 and 2 at 3.65 Å) and 2 Y at 3.65 Å [1 more Ge at 3.91 Å]", "Y": "4 Rh at 2.75 Å, 4 Ge at 2.98 Å and 4 La at 3.65 Å [distorted cuboctahedron]", "Rh1 and Rh2": "4 Ge at 2.49 Å, 4 Rh at 2.98 Å and 4 La at 3.34 Å", "Rh3": "3 Ge (1 at 2.48 and 2 at 2.75 Å), 2 Y at 2.75 Å and 4 La at 3.22 Å", "Ge1": "4 Rh at 2.75 Å, 4 Y at 2.98 Å and 4 La at 3.65 Å [distorted cuboctahedron]", "Ge2": "5 Rh (1 at 2.48 and 4 at 2.49 Å) and 4 La at 3.24 Å"}, "shortest_distances_of_other_pairs_Å": {"Ge–Ge": 3.98}, "lowest_mixture_of_other_formulas": [{"formula": "LaRh2Ge", "space_group": "Cmcm", "share_of_atoms": 0.333, "formation_energy_eV_per_atom": -0.931, "structure_is_from": "OQMD"}, {"formula": "YRhGe", "space_group": "Pnma", "share_of_atoms": 0.3, "formation_energy_eV_per_atom": -1.051, "structure_is_from": "the Materials Project"}, {"formula": "La3Rh4Ge4", "space_group": "Immm", "share_of_atoms": 0.183, "formation_energy_eV_per_atom": -0.993, "structure_is_from": "the Materials Project"}, {"formula": "La4Rh4Ge3", "space_group": "C2/c", "share_of_atoms": 0.183, "formation_energy_eV_per_atom": -0.973, "structure_is_by_analogy": true}], "energy_above_that_mixture_meV_per_atom": 35}, "structure": {"cell": {"a": 4.217, "c": 11.143}, "sites": [["La", "2g", 0, 0.5, 0.2671], ["Y", "1a", 0, 0, 0], ["Rh", "1c", 0.5, 0.5, 0.5], ["Rh", "1d", 0, 0, 0.5], ["Rh", "2g", 0, 0.5, 0.8413], ["Ge", "1b", 0.5, 0.5, 0], ["Ge", "2g", 0, 0.5, 0.6184]], "relaxed_in": "r²SCAN", "before_relaxation": {"source": "a calculated one from the Alexandria database", "space_group": "P-4m2", "cell": {"a": 4.225, "c": 11.285}, "sites": [["La", "2g", 0, 0.5, 0.2674], ["Y", "1a", 0, 0, 0], ["Rh", "1c", 0.5, 0.5, 0.5], ["Rh", "1d", 0, 0, 0.5], ["Rh", "2g", 0, 0.5, 0.8402], ["Ge", "1b", 0.5, 0.5, 0], ["Ge", "2g", 0, 0.5, 0.619]]}}, "notes_on_the_results": {"notes": ["No lower state came from starting with parallel or opposed spins."]}, "run_times": {"relaxation_and_ground_state": ["The learned potential PET-MAD, first guess at the structure, which DFT may not use (10 atoms): 14 s on 4 vCPUs (AMD EPYC).", "r²SCAN single point, 11 runs (10 atoms): from 8 s (196 k-points, light settings) to 24 s (196 k-points, spin-polarised, light settings) on 4 vCPUs (AMD EPYC), summing to 2.9 min.", "r²SCAN single point, 2 runs (20 atoms, spin-polarised, light settings): 20 s (98 k-points) and 36 s (108 k-points) on 16 vCPUs (AMD EPYC).", "r²SCAN relaxation (10 atoms, 196 k-points, 5 steps): 17 s on 4 vCPUs (AMD EPYC).", "r²SCAN single point with band energies (10 atoms, 256 k-points, bands at 121 k-points): 15 s on 16 vCPUs (AMD EPYC).", "Together these used 32 vCPU-minutes."]}}